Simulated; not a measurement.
{"title": "Diffusion of Cd through ZrC, by C vacancies", "series": ["Cd in conducting carbides, on a non-metal's site", "Guests in ZrC, on the C site"], "method": "Plane-wave PAW DFT in our DFT code, in a neutral periodic cell of the ideal crystal, of fixed size, at 0 K, with no zero-point energy or spin–orbit coupling. The learned potentials PET-MAD-S 1.6 and PET-OMat-S 1.0 proposed starting structures, and give none of the values. r²SCAN relaxed them with quicker settings: a 2×2×2 k-mesh, a smearing of 0.2 eV, coarser grids, larger cores for a host's late metals, and plane waves that fade out around 390 eV. r²SCAN's energies are single points at those structures, on a 5×5×5 mesh (interpolated from a coarser one) with that cutoff at 390 eV and a search for lower electronic and magnetic states, and are extrapolated from a smearing of 0.1 eV to none. PBEsol, RPBE and optB86b-vdW gave single points on the coarse mesh, with spin only where r²SCAN has moments and with those structures stretched to each one's own lattice, and take r²SCAN's correction for the mesh.", "search": "As the barrier was high, each potential led a search of its own. In the one that is kept, the potential found 10 forms and tried 65 paths between them. Over both, r²SCAN made 19 relaxations, screened the saddles that could matter by single points, and made 7 climbing-image elastic bands, from bent starts. No saddle's vibrations were calculated. The search allows one vacancy, within 6.0 Å of the guest, and at most one host atom on a wrong site, so it leaves out clusters of vacancies. This is diffusion through the perfect lattice, while in a real film grain boundaries are often much faster.", "definitions": "The migration barrier is the highest saddle of the lowest path found on which the guest can travel without end, over the defect's lowest form. The pair has to travel as a whole, so the vacancy must also get round the guest, or leave it and come back. A binding energy is positive where the two attract. The activation energies are the highest saddle over the lone guest on its site, with and without the cost of making the vacancy, and hold at low temperature while few guests are paired. But where a vacancy costs less than the binding energy, most guests on these sites are paired in equilibrium, so the one with equilibrium vacancies counts from the pair, and equals the migration barrier. Clusters aren't allowed for. A guest that prefers another sort of site has to pay that difference too. A removed host atom goes to a reservoir at either of two limits. Each is where the host meets that pure element (hexagonal close-packed Zr; diamond) or, if that comes first, where the other element's vacancies cost nothing. Each method has its own limits, which are named as in r²SCAN. These are outer bounds, which ignore antisites, the host's other compounds and any that the guest would form. A relaxation volume is by how much the defect would swell a free crystal, and directions are on the conventional cell's three axes.", "known_errors": "Against measurements, the main method's activation energies with equilibrium vacancies, taken at a pure element's chemical potential or midway between the two and not at these records' narrower limits, were 51% off on average (2.25 eV, and at worst 101% too high, for Mo in MoSi₂) for 10 cases in TiC, ZrC, NbC, NiAl, MoSi₂, TiSi₂, CoSi₂ and TiN, and 9 were too high. That misses our mark for the values. The other functionals erred alike. The cell's size and the search's limits explain a part. The rest, which wasn't tested, is probably that real samples are off stoichiometry, and diffuse by clusters of defects or along boundaries. So diffusion in a real film may be many decades faster. The barrier wasn't checked apart from the other terms. In tests, a final mesh 1.6 times as dense moved 9 barriers by 0.01 eV on average (0.4% of their size, and 0.03 eV at most), and 21 vacancies' formation energies by 0.03 eV on average (1.4% of their size, and 0.13 eV at most). Cells of twice the size moved 14 barriers by 0.09 eV on average (3.0% of their size, and 0.39 eV at most), and 12 vacancies' formation energies by 0.07 eV on average (2.3% of their size, and 0.29 eV at most). VASP in our DFT code's place moved 7 barriers by 0.01 eV on average (0.3% of their size, and 0.02 eV at most), and 4 vacancies' formation energies by 0.01 eV on average (0.3% of their size, and 0.02 eV at most). The search can miss a lower path or form. Of 53 routes that a test searched again, twice as hard and with other potentials, 4 ended with a saddle or a resting form over 0.1 eV lower, and 2 with one that much higher, by up to 23% of the barrier. Binding energies are less sure in proportion. The denser mesh moved 7 of them by 0.03 eV on average (9% of their size, and 0.06 eV at most), and the larger cells moved 10 by 0.04 eV (10%, and 0.14 eV at most).", "host": {"name": "ZrC", "structure": "rock salt", "space_group": "Fm-3m (225)", "r²SCAN lattice constants, Å": [4.712, 4.712, 4.712], "r²SCAN bulk modulus, GPa": 230, "supercell": "128 sites, at least 13.33 Å from their images", "formation energy, eV per atom": {"r²SCAN": -1.06, "PBEsol": -0.93, "RPBE": -0.92, "optB86b-vdW": -0.99}, "r²SCAN mean Bader charges, e": {"Zr": 2.0, "C": -2.0}, "r²SCAN chemical potentials, in eV from the pure elements'": {"Zr-rich (where C vacancies cost nothing)": {"Zr": -0.98, "C": -1.14}, "C-rich": {"Zr": -2.13, "C": 0.0}}}, "values": {"migration barrier, eV": {"r²SCAN": 3.39, "PBEsol": 3.27, "RPBE": 3.14, "optB86b-vdW": 3.36}, "vacancy's formation energy, eV": {"against pure C": {"r²SCAN": 1.14, "PBEsol": 0.97, "RPBE": 0.88, "optB86b-vdW": 1.19}, "Zr-rich (where C vacancies cost nothing)": {"r²SCAN": 0.0, "PBEsol": 0.0, "RPBE": 0.0, "optB86b-vdW": 0.0}, "C-rich": {"r²SCAN": 1.14, "PBEsol": 0.97, "RPBE": 0.88, "optB86b-vdW": 1.19}}, "activation energy with equilibrium vacancies, eV": {"Zr-rich (where C vacancies cost nothing)": {"r²SCAN": 3.39, "PBEsol": 3.27, "RPBE": 3.14, "optB86b-vdW": 3.36}, "C-rich": {"r²SCAN": 4.41, "PBEsol": 4.11, "RPBE": 3.89, "optB86b-vdW": 4.43}}, "binding energy of the lowest pair, eV": {"r²SCAN": 0.13, "PBEsol": 0.12, "RPBE": 0.13, "optB86b-vdW": 0.12}, "activation energy at a fixed concentration of vacancies, eV": {"r²SCAN": 3.27, "PBEsol": 3.15, "RPBE": 3.01, "optB86b-vdW": 3.24}, "r²SCAN binding energy of a pair 5.77 Å apart, eV": 0.13, "the path's highest hop that moves the guest": {"in which": "the guest moves 3.15 Å", "its top over the lowest pair, eV": {"r²SCAN": 2.02, "PBEsol": 2.15, "RPBE": 2.02, "optB86b-vdW": 2.21}}, "directions": "That barrier is for travel in all three dimensions.", "agreement": "r²SCAN, PBEsol, RPBE and optB86b-vdW put the migration barrier from 3.14 to 3.39 eV, a spread of 7% of r²SCAN's value."}, "rates": {"about": "Each is log₁₀ of a rate in s⁻¹, as ν exp(−E/kT) with that functional's energy. ν is 17 THz, the frequency in a sine-shaped well of the limiting hop's r²SCAN height, length and mass. That leaves out the entropy and the number of equivalent hops, which can add two or more decades, and an error of 0.1 eV is 0.75 decades at 400 °C.", "one pair's passages over the highest saddle": {"100 °C": {"r²SCAN": -32.6, "PBEsol": -30.9, "RPBE": -29.2, "optB86b-vdW": -32.2}, "400 °C": {"r²SCAN": -12.2, "PBEsol": -11.2, "RPBE": -10.3, "optB86b-vdW": -11.9}, "800 °C": {"r²SCAN": -2.7, "PBEsol": -2.1, "RPBE": -1.5, "optB86b-vdW": -2.6}}}, "the lowest form, in r²SCAN": {"form": "The guest is on a site of C, 0.02 Å from its centre. Empty site: C (5.8 Å from the guest).", "guest's nearest atoms' distances, Å": {"Zr": [2.62, 2.63, 2.63, 2.63, 2.63, 2.64], "C": [3.32, 3.32, 3.33, 3.33, 3.33, 3.33, 3.34, 3.34, 3.34, 3.34, 3.35, 3.35]}, "guest's moment, μB": 0.0, "relaxation volume, Å³": 18.7, "atoms around the guest (x y z from it, Å)": "Zr 0.01 0.01 2.62; Zr -0.02 2.63 -0.04; Zr 2.63 -0.02 -0.04; Zr -2.63 -0.01 -0.02; Zr 0.00 -2.63 -0.02; Zr 0.00 0.00 -2.64; C -2.36 0.00 2.34; C 0.00 -2.36 2.34; C 2.35 0.01 2.35; C 0.01 2.35 2.35; C 2.35 2.35 0.01; C -2.36 -2.36 -0.02; C 2.36 -2.36 -0.02; C -2.36 2.36 -0.02; C -2.36 0.00 -2.37; C 0.00 -2.36 -2.37; C 0.00 2.36 -2.38; C 2.36 -0.01 -2.38"}, "the highest saddle, in r²SCAN": {"on a hop in which": "an atom of C moves 2.09 Å", "that atom's nearest atoms' distances, Å": {"C": [2.1], "Zr": [2.14, 2.19, 2.24], "Cd": [2.31]}, "guest's nearest atoms' distances, Å": {"C": [2.31], "Zr": [2.6, 2.62, 2.62, 2.63, 2.64, 2.64]}, "guest's Bader charge, e": -0.44, "guest's Bader volume, Å³": 18.2, "guest's moment, μB": 0.0, "relaxation volume, Å³": 24.0, "atoms around the guest (x y z from it, Å)": "C 1.57 1.47 0.83; Zr -0.16 2.60 -0.04; Zr -0.07 -0.04 -2.62; Zr -0.06 -0.09 2.62; Zr 2.62 -0.23 -0.08; Zr -0.06 -2.64 0.00; Zr -2.64 -0.03 0.02; C 2.24 0.08 2.26; C -0.05 2.33 -2.30; C 2.30 -0.03 -2.34; C -0.06 -2.34 2.38; C -2.40 2.34 0.02; C 2.31 -2.44 0.00; C -0.06 -2.40 -2.36; C -2.40 -0.01 2.37; C -2.42 -0.03 -2.36; C -2.43 -2.40 0.01"}, "path": {"about": "Energies here are r²SCAN's with the quicker settings, over form A, which is the lowest with the final ones. These hops can be repeated without end, and each round advances the guest by 1.67 Å along [1 0 1] on average.", "forms": {"A": {"energy, eV": 0.0, "form": "The guest is on a site of C, 0.02 Å from its centre. Empty site: C (5.8 Å from the guest)."}, "B": {"energy, eV": 0.13, "form": "The guest is on a site of C, 0.09 Å from its centre. Empty site: C (3.2 Å from the guest)."}, "C": {"energy, eV": 2.65, "form": "The guest is on a site of C, 0.04 Å from its centre. Empty or shared sites: C (3.4 Å from the guest), C (3.4 Å from the guest). An atom of C (2.2 Å from the guest) lies off the sites, 1.49 Å from an atom of C."}}, "hops": [{"from": "B", "to": "C", "in which": "an atom of C moves 2.09 Å", "top, eV": 3.34}, {"from": "C", "to": "B", "in which": "an atom of C moves 2.09 Å", "top, eV": 3.34}, {"from": "B", "to": "B", "in which": "the guest moves 3.15 Å", "top, eV": 2.05}]}, "run_times": ["r²SCAN relaxation of the perfect supercell, in our DFT code (128 atoms): 56 s on 16 vCPUs (AMD EPYC).", "r²SCAN single points at the full cutoff, on the fine mesh with a search for lower electronic states, and on the coarse mesh, in our DFT code, 2 runs (127 to 128 atoms): 650 to 667 s each on 16 vCPUs (AMD EPYC).", "single points in PBEsol, RPBE, optB86b-vdW, in our DFT code, 2 runs (127 to 128 atoms): 83 to 88 s each on 8 vCPUs (AMD EPYC).", "relaxations of a reference crystal or molecule in each functional, in our DFT code, 8 runs (2 to 8 atoms): 4 to 20 s each on 8 vCPUs (AMD EPYC, AMD EPYC 9755, Intel Xeon 6975P-C).", "a search for forms and paths with the learned potential PET-OMat-S 1.0, which only proposes structures (127 atoms): 850 s on 8 vCPUs (AMD EPYC).", "a stretch of the search for the lowest path, which is many r²SCAN relaxations and elastic bands, in our DFT code, 2 runs (127 atoms): 98 to 104 s each on one H100.", "a search for forms and paths with the learned potential PET-MAD-S 1.6, which only proposes structures (127 atoms): 1,286 s on 8 vCPUs (Intel Xeon).", "r²SCAN single points at the full cutoff, on the fine mesh with a search for lower electronic states, and on the coarse mesh, in our DFT code, 4 runs (127 to 128 atoms): 26 to 28 s each on one H100.", "single points in PBEsol, RPBE, optB86b-vdW, in our DFT code, 2 runs (127 to 128 atoms): 11 to 18 s each on one H100.", "a search for single sites' forms with the learned potential PET-OMat-S 1.0, which only proposes structures, 2 runs (127 to 128 atoms): 49 to 507 s each on 4 vCPUs (AMD EPYC, Intel Xeon).", "r²SCAN relaxations of one site, in our DFT code, 2 runs (127 to 128 atoms): 49 to 72 s each on 8 vCPUs (AMD EPYC, AMD EPYC 9755)."]}